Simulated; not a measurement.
{"formula": "CuNiSnS4", "space_group": "Imma", "property": "Mössbauer parameters", "of": {"nucleus": "119Sn"}, "method": {"name": "r²SCAN", "program": "dft", "known_error": "In our tests its isomer shifts missed 27 measured ones by 0.12 mm/s on average, and its splittings were typically a quarter off, and too large for tin(II)."}, "notes": ["The parameters are for atoms at rest. Velocities are for the γ ray of 23.87 keV. The splitting has the sign of eQVzz, for the excited level's tabulated quadrupole moment Q of −132 mb (Stone, IAEA, INDC(NDS)-0833, 2021).", "The hyperfine field rests on the calculated magnetic order, leaves out its orbital and dipolar parts, and isn't given as a value. At Sb in Pd₂MnSb it was 15% too large (Phys. Rev. C 13, OSTI 7362589).", "The isomer shift is against CaSnO₃ or SnO₂, from the density at the nucleus by a straight line that is fitted to the measured shifts of 27 sites. How well it ranks similar crystals hasn't been tested.", "Spin–orbit coupling is left out, which can move the gradients at and beside Sn. In our tests it moved some heavy elements' by next to nothing, and Bi's in Bi₂Se₃ by over half.", "The gradients are those of the magnetic state, whose order, uneven filling of the orbitals or slight distortion can give a site a gradient or an asymmetry that the structure's symmetry forbids.", "The remaining notes are on the crystal's structure and ground state.", "Without a U, r²SCAN can turn an insulating sulfide or selenide with moments into a metal, as r²SCAN did GaV₄S₈ in our tests, though most such metals had no gap in HSE06 either.", "r²SCAN can give a metal moments that are too large, or that the real one lacks, and can choose the wrong order."], "structure": {"cell": {"a": 7.091, "b": 7.237, "c": 9.963}, "sites": [["Cu", "4e", 0, 0.25, 0.6343], ["Ni", "4c", 0.25, 0.25, 0.25], ["Sn", "4a", 0, 0, 0], ["S", "8h", 0, 0.024, 0.2521], ["S", "8i", 0.2474, 0.25, 0.4852]], "relaxed_in": "r²SCAN", "starting_structure": "a calculated one from the Alexandria database"}, "values": {"sites": {"Sn": {"isomer_shift_mm_per_s": 1.28, "quadrupole_splitting_mm_per_s": 0.4, "Vzz_1e21_V_per_m2": -4.79, "asymmetry": 0.05, "Vzz_axis": "at 15° to its shortest bond (to S)", "contact_hyperfine_field_T": null}}}, "ground_state": {"method": "r²SCAN", "program": "dft", "energy_above_hull_meV_per_atom": 26, "magnetic_order": "ferromagnetic"}, "notes_on_the_results": {"notes": ["At Sn the calculation gives a contact hyperfine field of −3.0 T, counted as positive along the crystal's net spin moment.", "By Löwdin's projections, Sn's valence shell holds 1.19 s and 1.98 p electrons, of which the p orbital along the axis of Vzz holds 0.68 electrons, and the two across it 0.65 each on average. These counts move charge from anions to cations, so they compare only between sites with like neighbours, and to about 0.03 electron. In our tests an imbalance of under 0.2 electron followed the gradient poorly. In a few test crystals an s electron was worth about +3.6 mm/s of shift, and a p electron −0.4."]}, "run_times": {"this_property": ["r²SCAN single point with electric field gradients, 2 runs (14 atoms, spin-polarised): 41 s (7×7×7 k-mesh) and 72 s (9×9×9 k-mesh) on 16 vCPUs (AMD EPYC).", "r²SCAN single point (14 atoms, 384 k-points, spin-polarised): 56 s on 16 vCPUs (AMD EPYC).", "Together these used 45 vCPU-minutes."]}}